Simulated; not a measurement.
{"series": "XPS shifts: single H atoms in oxygen vacancies in amorphous In–Ga oxides", "what_changes": "Ga's share of the cations, and the rate of cooling where the members' names differ in it", "about": "These values are gathered from the members' own records, and the series may have further members that aren't given here. A pair of members is compared in the methods that have both. The methods disagree on it if two put it in opposite orders, each by more than any stated margin, and it's otherwise too close to tell if one is within that margin. Signs are counted likewise. A percentage is null where the mean size is within the margin. Agreement between methods doesn't show that they're right.", "quantities": [{"quantity": "the mean over a film of the In 3d shift of a metal with a share of the trapped electrons at charge −1 (with two electrons trapped on metals), with the hole, in eV", "methods_and_checks": ["Plane-wave PAW DFT in VASP 6.6.1, with the potentials In_d, Ga_d_GW, Zn, O and H, at 450 eV, in a periodic amorphous cell of about 72 metal atoms, made self-consistent at the one k-point (¼, ¼, ¼). Each run begins with a rough one in PBEsol, which in a charged cell gives a BRMIX warning, as it starts from neutral atoms. Every run is a single point at a structure that r²SCAN relaxed in our DFT code, in a cell that a learned potential had quenched. A defect's structure is a minimum from a search about one site. It needn't be the lowest there, nor its charge the stable one. The cell has one defect for about 100 O, and a uniform background cancels any charge. Its O are matched to the perfect film's by the least movement, which also names any vacant site, and a distance from the defect is from the nearest of that site and its H. r²SCAN and LAK are meta-GGAs, and HSE06 is a screened hybrid. A shift is a core electron's binding energy, as XPS sees it, less its element's mean in the perfect cell. An initial-state shift has no hole, and is that of the depth of r²SCAN's 1s level, for the metals too. A shift with the hole comes from the cost in total energy of taking an electron from one atom's O 1s, In 3d, Ga 2p or Zn 2p shell and out of the cell, while the valence electrons relax, without spin, and the atoms and the other core electrons are held. That cost less the 1s level's depth is set against its mean over eight O, or two atoms of that metal, drawn at random from the perfect cell, and the difference is added to the initial-state shift. A defect's cell is aligned with the perfect one on the levels of the half of the atoms that lie furthest from the defect. The atoms described are any hydroxyl's O, the nearest metal to any H on metal and, where electrons are trapped, the nearby metal or pair of metals whose spheres gain most s electrons in r²SCAN. Beside an H, those must also match the metals that hold the electrons in our DFT code. If that leaves no O or no metal, the most changed one is added, which is that within 4 Å whose 1s level the defect moves most, up or down. In, Ga and Zn count as bonded to O within 2.65, 2.35 and 2.5 Å, and to H within 2.45, 2.2 and 2.25, and H to O within 1.3. An initial-state shift can have the wrong sign beside a defect: in our first 450 or so defects, r²SCAN's hole added 0.4 to 1.0 eV at a hydroxyl, and took 0.3 to 1.0 eV from a metal with trapped electrons, 0.2 ± 0.1 from a hydride's metal and 0.1 ± 0.2 from an O beside a vacancy. Beside a charged defect that was alone, with no free carriers, the shifts would be roughly 0.2 eV higher for each positive charge and lower for each negative one, which can be 100% of them, and that isn't added. The few drawn atoms leave the zero of the shifts with a hole unsure by about 0.04 eV, or 8% of a shift of 0.5 eV. In five defects' cells, a cutoff of 600 eV or four k-points moved r²SCAN's shifts by at most 0.01 eV, or 2% of their mean size. Between gases, such shifts were within about 5% of those of PySCF with all electrons, though each metal had only two or three gases. No larger cell was tried, and no second code has repeated a film. Against hydroxyls' measured O 1s shifts in eight crystalline hydroxides and oxyhydroxides, r²SCAN's were 14% (0.16 eV) off on average, mostly too small, which passes our bar of 25%. LAK's and HSE06's were 12% off. In amorphous InGaZnO₄, ZnGa₂O₄ and ZnAl₂O₄, seven separations of O 1s from a metal's line, less the same in that metal's own oxide, were 92% (0.23 eV) off in r²SCAN, which misses that bar, though the sources themselves scatter by 0.1 to 0.3 eV. The shifts of metal–metal bonds in GaSe and InSe had the right sign and were 33% too small, but are too few for a test. No shift at a vacancy or a hydride was checked. Sites with no such form, which can be most of them, give no value. Two sites that lead to one form count once, and a quantity is over those that have it in all its methods. The methods share their atoms, so they can agree on a difference that is only the sample's scatter."], "members": [{"member": "In:Ga:Zn = 1:0:0, cooled at 30 K/ps", "note": "Over 17 values, with a standard error of about 0.06. In 15, the form is shallow in r²SCAN, and may ionise in a larger cell. In 17, the form is of a sort that in HSE06 is almost never as stable as charge +1, except in Ga-rich films with no In. In 2, the form relaxes to another structure in HSE06. In 6, the form lies over another that a wider search found at its site. In 3, the form leaves a lasting rearrangement of the film.", "r²SCAN": -0.31, "LAK": -0.34, "HSE06": -0.36}, {"member": "In:Ga:Zn = 3:1:0, cooled at 10 K/ps", "note": "Over 24 values, with a standard error of about 0.04. In 19, the form is shallow in r²SCAN, and may ionise in a larger cell. In 3, the form leaves a lasting rearrangement of the film. In 24, the form is of a sort that in HSE06 is almost never as stable as charge +1, except in Ga-rich films with no In. In 9, the form lies over another that a wider search found at its site. In 2, the form relaxes to another structure in HSE06.", "r²SCAN": -0.47, "LAK": -0.5, "HSE06": -0.53}, {"member": "In:Ga:Zn = 2:1:0, cooled at 10 K/ps", "note": "Over 26 values, with a standard error of about 0.04. In 16, the form lies over another that a wider search found at its site. In 26, the form is of a sort that in HSE06 is almost never as stable as charge +1, except in Ga-rich films with no In. In 16, the form is shallow in r²SCAN, and may ionise in a larger cell. In 3, the form relaxes to another structure in HSE06. In 7, the form leaves a lasting rearrangement of the film.", "r²SCAN": -0.41, "LAK": -0.42, "HSE06": -0.45}, {"member": "In:Ga:Zn = 1:1:0, cooled at 10 K/ps", "note": "Over 36 values, with a standard error of about 0.05. In 36, the form is of a sort that in HSE06 is almost never as stable as charge +1, except in Ga-rich films with no In. In 5, the form leaves a lasting rearrangement of the film. In 16, the form is shallow in r²SCAN, and may ionise in a larger cell. In 18, the form lies over another that a wider search found at its site. In 2, the form relaxes to another structure in HSE06.", "r²SCAN": -0.46, "LAK": -0.47, "HSE06": -0.51}, {"member": "In:Ga:Zn = 1:2:0, cooled at 10 K/ps", "note": "Over 28 values, with a standard error of about 0.05. In 28, the form is of a sort that in HSE06 is almost never as stable as charge +1, except in Ga-rich films with no In. In 1, the form relaxes to another structure in HSE06. In 11, the form lies over another that a wider search found at its site. In 7, the form is shallow in r²SCAN, and may ionise in a larger cell. In 3, the form leaves a lasting rearrangement of the film.", "r²SCAN": -0.49, "LAK": -0.51, "HSE06": -0.54}, {"member": "In:Ga:Zn = 1:5:0, cooled at 10 K/ps", "note": "Over 13 values, with a standard error of about 0.09. In 7, the form lies over another that a wider search found at its site. In 13, the form is of a sort that in HSE06 is almost never as stable as charge +1, except in Ga-rich films with no In. In 2, the form leaves a lasting rearrangement of the film. In 1, the form is shallow in r²SCAN, and may ionise in a larger cell.", "r²SCAN": -0.5, "LAK": -0.51, "HSE06": -0.55}], "agreement": {"margin": 0.12, "all methods": {"on_each_member's_sign": {"agree": 6, "disagree": 0}, "on_each_pair's_order": {"agree": 4, "disagree": 0, "too_close_to_tell": 11}}, "LAK against r²SCAN": {"on_each_member's_sign": {"agree": 6, "disagree": 0}, "on_each_pair's_order": {"agree": 4, "disagree": 0, "too_close_to_tell": 11}, "mean_difference": -0.0183, "mean_absolute_difference_as_percent_of_the_mean_size": 4.2, "mean_absolute_difference_in_changes_between_members_as_percent_of_their_mean_size": null}, "HSE06 against r²SCAN": {"on_each_member's_sign": {"agree": 6, "disagree": 0}, "on_each_pair's_order": {"agree": 4, "disagree": 0, "too_close_to_tell": 11}, "mean_difference": -0.05, "mean_absolute_difference_as_percent_of_the_mean_size": 11.4, "mean_absolute_difference_in_changes_between_members_as_percent_of_their_mean_size": null}}}, {"quantity": "the mean over a film of the In 3d shift of the nearest metal to an H on metal at charge +1, with the hole, in eV", "methods_and_checks": ["Plane-wave PAW DFT in VASP 6.6.1, with the potentials In_d, Ga_d_GW, Zn, O and H, at 450 eV, in a periodic amorphous cell of about 72 metal atoms, made self-consistent at the one k-point (¼, ¼, ¼). Each run begins with a rough one in PBEsol, which in a charged cell gives a BRMIX warning, as it starts from neutral atoms. Every run is a single point at a structure that r²SCAN relaxed in our DFT code, in a cell that a learned potential had quenched. A defect's structure is a minimum from a search about one site. It needn't be the lowest there, nor its charge the stable one. The cell has one defect for about 100 O, and a uniform background cancels any charge. Its O are matched to the perfect film's by the least movement, which also names any vacant site, and a distance from the defect is from the nearest of that site and its H. r²SCAN and LAK are meta-GGAs, and HSE06 is a screened hybrid. A shift is a core electron's binding energy, as XPS sees it, less its element's mean in the perfect cell. An initial-state shift has no hole, and is that of the depth of r²SCAN's 1s level, for the metals too. A shift with the hole comes from the cost in total energy of taking an electron from one atom's O 1s, In 3d, Ga 2p or Zn 2p shell and out of the cell, while the valence electrons relax, without spin, and the atoms and the other core electrons are held. That cost less the 1s level's depth is set against its mean over eight O, or two atoms of that metal, drawn at random from the perfect cell, and the difference is added to the initial-state shift. A defect's cell is aligned with the perfect one on the levels of the half of the atoms that lie furthest from the defect. The atoms described are any hydroxyl's O, the nearest metal to any H on metal and, where electrons are trapped, the nearby metal or pair of metals whose spheres gain most s electrons in r²SCAN. Beside an H, those must also match the metals that hold the electrons in our DFT code. If that leaves no O or no metal, the most changed one is added, which is that within 4 Å whose 1s level the defect moves most, up or down. In, Ga and Zn count as bonded to O within 2.65, 2.35 and 2.5 Å, and to H within 2.45, 2.2 and 2.25, and H to O within 1.3. An initial-state shift can have the wrong sign beside a defect: in our first 450 or so defects, r²SCAN's hole added 0.4 to 1.0 eV at a hydroxyl, and took 0.3 to 1.0 eV from a metal with trapped electrons, 0.2 ± 0.1 from a hydride's metal and 0.1 ± 0.2 from an O beside a vacancy. Beside a charged defect that was alone, with no free carriers, the shifts would be roughly 0.2 eV higher for each positive charge and lower for each negative one, which can be 100% of them, and that isn't added. The few drawn atoms leave the zero of the shifts with a hole unsure by about 0.04 eV, or 8% of a shift of 0.5 eV. In five defects' cells, a cutoff of 600 eV or four k-points moved r²SCAN's shifts by at most 0.01 eV, or 2% of their mean size. Between gases, such shifts were within about 5% of those of PySCF with all electrons, though each metal had only two or three gases. No larger cell was tried, and no second code has repeated a film. Against hydroxyls' measured O 1s shifts in eight crystalline hydroxides and oxyhydroxides, r²SCAN's were 14% (0.16 eV) off on average, mostly too small, which passes our bar of 25%. LAK's and HSE06's were 12% off. In amorphous InGaZnO₄, ZnGa₂O₄ and ZnAl₂O₄, seven separations of O 1s from a metal's line, less the same in that metal's own oxide, were 92% (0.23 eV) off in r²SCAN, which misses that bar, though the sources themselves scatter by 0.1 to 0.3 eV. The shifts of metal–metal bonds in GaSe and InSe had the right sign and were 33% too small, but are too few for a test. No shift at a vacancy or a hydride was checked. Sites with no such form, which can be most of them, give no value. Two sites that lead to one form count once, and a quantity is over those that have it in all its methods. The methods share their atoms, so they can agree on a difference that is only the sample's scatter."], "members": [{"member": "In:Ga:Zn = 1:0:0, cooled at 30 K/ps", "note": "Over 21 values, with a standard error of about 0.05. In 4, the form leaves a lasting rearrangement of the film. In 1, the form lies over another that a wider search found at its site.", "r²SCAN": 0.21, "LAK": 0.21, "HSE06": 0.21}, {"member": "In:Ga:Zn = 3:1:0, cooled at 10 K/ps", "note": "Over 14 values, with a standard error of about 0.05. In 2, the form leaves a lasting rearrangement of the film.", "r²SCAN": 0.14, "LAK": 0.15, "HSE06": 0.13}, {"member": "In:Ga:Zn = 2:1:0, cooled at 10 K/ps", "note": "Over 10 values, with a standard error of about 0.08. In 2, the form leaves a lasting rearrangement of the film.", "r²SCAN": 0.19, "LAK": 0.2, "HSE06": 0.19}, {"member": "In:Ga:Zn = 1:1:0, cooled at 10 K/ps", "note": "Over 7 values, with a standard error of about 0.09. In 2, the form leaves a lasting rearrangement of the film. In 1, the form relaxes to another structure in HSE06.", "r²SCAN": 0.22, "LAK": 0.22, "HSE06": 0.23}], "agreement": {"margin": 0.12, "all methods": {"on_each_member's_sign": {"agree": 4, "disagree": 0}, "on_each_pair's_order": {"agree": 0, "disagree": 0, "too_close_to_tell": 6}}, "LAK against r²SCAN": {"on_each_member's_sign": {"agree": 4, "disagree": 0}, "on_each_pair's_order": {"agree": 0, "disagree": 0, "too_close_to_tell": 6}, "mean_difference": 0.005, "mean_absolute_difference_as_percent_of_the_mean_size": 2.6, "mean_absolute_difference_in_changes_between_members_as_percent_of_their_mean_size": null}, "HSE06 against r²SCAN": {"on_each_member's_sign": {"agree": 4, "disagree": 0}, "on_each_pair's_order": {"agree": 0, "disagree": 0, "too_close_to_tell": 6}, "mean_difference": 0.0, "mean_absolute_difference_as_percent_of_the_mean_size": 2.6, "mean_absolute_difference_in_changes_between_members_as_percent_of_their_mean_size": null}}}, {"quantity": "the mean over a film of the In 3d shift of the nearest metal to an H on metal at charge −1 (with two electrons trapped on metals), with the hole, in eV", "methods_and_checks": ["Plane-wave PAW DFT in VASP 6.6.1, with the potentials In_d, Ga_d_GW, Zn, O and H, at 450 eV, in a periodic amorphous cell of about 72 metal atoms, made self-consistent at the one k-point (¼, ¼, ¼). Each run begins with a rough one in PBEsol, which in a charged cell gives a BRMIX warning, as it starts from neutral atoms. Every run is a single point at a structure that r²SCAN relaxed in our DFT code, in a cell that a learned potential had quenched. A defect's structure is a minimum from a search about one site. It needn't be the lowest there, nor its charge the stable one. The cell has one defect for about 100 O, and a uniform background cancels any charge. Its O are matched to the perfect film's by the least movement, which also names any vacant site, and a distance from the defect is from the nearest of that site and its H. r²SCAN and LAK are meta-GGAs, and HSE06 is a screened hybrid. A shift is a core electron's binding energy, as XPS sees it, less its element's mean in the perfect cell. An initial-state shift has no hole, and is that of the depth of r²SCAN's 1s level, for the metals too. A shift with the hole comes from the cost in total energy of taking an electron from one atom's O 1s, In 3d, Ga 2p or Zn 2p shell and out of the cell, while the valence electrons relax, without spin, and the atoms and the other core electrons are held. That cost less the 1s level's depth is set against its mean over eight O, or two atoms of that metal, drawn at random from the perfect cell, and the difference is added to the initial-state shift. A defect's cell is aligned with the perfect one on the levels of the half of the atoms that lie furthest from the defect. The atoms described are any hydroxyl's O, the nearest metal to any H on metal and, where electrons are trapped, the nearby metal or pair of metals whose spheres gain most s electrons in r²SCAN. Beside an H, those must also match the metals that hold the electrons in our DFT code. If that leaves no O or no metal, the most changed one is added, which is that within 4 Å whose 1s level the defect moves most, up or down. In, Ga and Zn count as bonded to O within 2.65, 2.35 and 2.5 Å, and to H within 2.45, 2.2 and 2.25, and H to O within 1.3. An initial-state shift can have the wrong sign beside a defect: in our first 450 or so defects, r²SCAN's hole added 0.4 to 1.0 eV at a hydroxyl, and took 0.3 to 1.0 eV from a metal with trapped electrons, 0.2 ± 0.1 from a hydride's metal and 0.1 ± 0.2 from an O beside a vacancy. Beside a charged defect that was alone, with no free carriers, the shifts would be roughly 0.2 eV higher for each positive charge and lower for each negative one, which can be 100% of them, and that isn't added. The few drawn atoms leave the zero of the shifts with a hole unsure by about 0.04 eV, or 8% of a shift of 0.5 eV. In five defects' cells, a cutoff of 600 eV or four k-points moved r²SCAN's shifts by at most 0.01 eV, or 2% of their mean size. Between gases, such shifts were within about 5% of those of PySCF with all electrons, though each metal had only two or three gases. No larger cell was tried, and no second code has repeated a film. Against hydroxyls' measured O 1s shifts in eight crystalline hydroxides and oxyhydroxides, r²SCAN's were 14% (0.16 eV) off on average, mostly too small, which passes our bar of 25%. LAK's and HSE06's were 12% off. In amorphous InGaZnO₄, ZnGa₂O₄ and ZnAl₂O₄, seven separations of O 1s from a metal's line, less the same in that metal's own oxide, were 92% (0.23 eV) off in r²SCAN, which misses that bar, though the sources themselves scatter by 0.1 to 0.3 eV. The shifts of metal–metal bonds in GaSe and InSe had the right sign and were 33% too small, but are too few for a test. No shift at a vacancy or a hydride was checked. Sites with no such form, which can be most of them, give no value. Two sites that lead to one form count once, and a quantity is over those that have it in all its methods. The methods share their atoms, so they can agree on a difference that is only the sample's scatter."], "members": [{"member": "In:Ga:Zn = 1:0:0, cooled at 30 K/ps", "note": "Over 9 values, with a standard error of about 0.07. In 8, the form is shallow in r²SCAN, and may ionise in a larger cell. In 9, the form is of a sort that in HSE06 is almost never as stable as charge +1, except in Ga-rich films with no In. In 1, the form relaxes to another structure in HSE06. In 3, the form lies over another that a wider search found at its site. In 2, the form leaves a lasting rearrangement of the film.", "r²SCAN": -0.07, "LAK": -0.09, "HSE06": -0.1}, {"member": "In:Ga:Zn = 3:1:0, cooled at 10 K/ps", "note": "Over 8 values, with a standard error of about 0.13. In 6, the form is shallow in r²SCAN, and may ionise in a larger cell. In 3, the form lies over another that a wider search found at its site. In 8, the form is of a sort that in HSE06 is almost never as stable as charge +1, except in Ga-rich films with no In. In 1, the form relaxes to another structure in HSE06.", "r²SCAN": 0.01, "LAK": 0.01, "HSE06": -0.01}, {"member": "In:Ga:Zn = 2:1:0, cooled at 10 K/ps", "note": "Over 8 values, with a standard error of about 0.13. In 6, the form is shallow in r²SCAN, and may ionise in a larger cell. In 6, the form lies over another that a wider search found at its site. In 8, the form is of a sort that in HSE06 is almost never as stable as charge +1, except in Ga-rich films with no In. In 3, the form leaves a lasting rearrangement of the film.", "r²SCAN": -0.11, "LAK": -0.11, "HSE06": -0.13}, {"member": "In:Ga:Zn = 1:1:0, cooled at 10 K/ps", "note": "Over 12 values, with a standard error of about 0.07. In 12, the form is of a sort that in HSE06 is almost never as stable as charge +1, except in Ga-rich films with no In. In 7, the form is shallow in r²SCAN, and may ionise in a larger cell. In 5, the form lies over another that a wider search found at its site. In 1, the form relaxes to another structure in HSE06.", "r²SCAN": -0.22, "LAK": -0.23, "HSE06": -0.24}], "agreement": {"margin": 0.18, "all methods": {"on_each_member's_sign": {"agree": 1, "disagree": 0, "too_close_to_tell": 3}, "on_each_pair's_order": {"agree": 1, "disagree": 0, "too_close_to_tell": 5}}, "LAK against r²SCAN": {"on_each_member's_sign": {"agree": 1, "disagree": 0, "too_close_to_tell": 3}, "on_each_pair's_order": {"agree": 1, "disagree": 0, "too_close_to_tell": 5}, "mean_difference": -0.0075, "mean_absolute_difference_as_percent_of_the_mean_size": null, "mean_absolute_difference_in_changes_between_members_as_percent_of_their_mean_size": null}, "HSE06 against r²SCAN": {"on_each_member's_sign": {"agree": 1, "disagree": 0, "too_close_to_tell": 3}, "on_each_pair's_order": {"agree": 1, "disagree": 0, "too_close_to_tell": 5}, "mean_difference": -0.0225, "mean_absolute_difference_as_percent_of_the_mean_size": null, "mean_absolute_difference_in_changes_between_members_as_percent_of_their_mean_size": null}}}, {"quantity": "the mean over a film of the O 1s shift of the most changed O within 4 Å at charge +1, with the hole, in eV", "methods_and_checks": ["Plane-wave PAW DFT in VASP 6.6.1, with the potentials In_d, Ga_d_GW, Zn, O and H, at 450 eV, in a periodic amorphous cell of about 72 metal atoms, made self-consistent at the one k-point (¼, ¼, ¼). Each run begins with a rough one in PBEsol, which in a charged cell gives a BRMIX warning, as it starts from neutral atoms. Every run is a single point at a structure that r²SCAN relaxed in our DFT code, in a cell that a learned potential had quenched. A defect's structure is a minimum from a search about one site. It needn't be the lowest there, nor its charge the stable one. The cell has one defect for about 100 O, and a uniform background cancels any charge. Its O are matched to the perfect film's by the least movement, which also names any vacant site, and a distance from the defect is from the nearest of that site and its H. r²SCAN and LAK are meta-GGAs, and HSE06 is a screened hybrid. A shift is a core electron's binding energy, as XPS sees it, less its element's mean in the perfect cell. An initial-state shift has no hole, and is that of the depth of r²SCAN's 1s level, for the metals too. A shift with the hole comes from the cost in total energy of taking an electron from one atom's O 1s, In 3d, Ga 2p or Zn 2p shell and out of the cell, while the valence electrons relax, without spin, and the atoms and the other core electrons are held. That cost less the 1s level's depth is set against its mean over eight O, or two atoms of that metal, drawn at random from the perfect cell, and the difference is added to the initial-state shift. A defect's cell is aligned with the perfect one on the levels of the half of the atoms that lie furthest from the defect. The atoms described are any hydroxyl's O, the nearest metal to any H on metal and, where electrons are trapped, the nearby metal or pair of metals whose spheres gain most s electrons in r²SCAN. Beside an H, those must also match the metals that hold the electrons in our DFT code. If that leaves no O or no metal, the most changed one is added, which is that within 4 Å whose 1s level the defect moves most, up or down. In, Ga and Zn count as bonded to O within 2.65, 2.35 and 2.5 Å, and to H within 2.45, 2.2 and 2.25, and H to O within 1.3. An initial-state shift can have the wrong sign beside a defect: in our first 450 or so defects, r²SCAN's hole added 0.4 to 1.0 eV at a hydroxyl, and took 0.3 to 1.0 eV from a metal with trapped electrons, 0.2 ± 0.1 from a hydride's metal and 0.1 ± 0.2 from an O beside a vacancy. Beside a charged defect that was alone, with no free carriers, the shifts would be roughly 0.2 eV higher for each positive charge and lower for each negative one, which can be 100% of them, and that isn't added. The few drawn atoms leave the zero of the shifts with a hole unsure by about 0.04 eV, or 8% of a shift of 0.5 eV. In five defects' cells, a cutoff of 600 eV or four k-points moved r²SCAN's shifts by at most 0.01 eV, or 2% of their mean size. Between gases, such shifts were within about 5% of those of PySCF with all electrons, though each metal had only two or three gases. No larger cell was tried, and no second code has repeated a film. Against hydroxyls' measured O 1s shifts in eight crystalline hydroxides and oxyhydroxides, r²SCAN's were 14% (0.16 eV) off on average, mostly too small, which passes our bar of 25%. LAK's and HSE06's were 12% off. In amorphous InGaZnO₄, ZnGa₂O₄ and ZnAl₂O₄, seven separations of O 1s from a metal's line, less the same in that metal's own oxide, were 92% (0.23 eV) off in r²SCAN, which misses that bar, though the sources themselves scatter by 0.1 to 0.3 eV. The shifts of metal–metal bonds in GaSe and InSe had the right sign and were 33% too small, but are too few for a test. No shift at a vacancy or a hydride was checked. Sites with no such form, which can be most of them, give no value. Two sites that lead to one form count once, and a quantity is over those that have it in all its methods. The methods share their atoms, so they can agree on a difference that is only the sample's scatter."], "members": [{"member": "In:Ga:Zn = 1:0:0, cooled at 30 K/ps", "note": "Over 21 values, with a standard error of about 0.07. In 4, the form leaves a lasting rearrangement of the film. In 1, the form lies over another that a wider search found at its site.", "r²SCAN": 0.06, "LAK": 0.07, "HSE06": 0.07}, {"member": "In:Ga:Zn = 3:1:0, cooled at 10 K/ps", "note": "Over 24 values, with a standard error of about 0.07. In 1, the form lies over another that a wider search found at its site. In 3, the form leaves a lasting rearrangement of the film. In 1, the form relaxes to another structure in HSE06.", "r²SCAN": 0.2, "LAK": 0.2, "HSE06": 0.2}, {"member": "In:Ga:Zn = 2:1:0, cooled at 10 K/ps", "note": "Over 24 values, with a standard error of about 0.08. In 6, the form leaves a lasting rearrangement of the film. In 1, the form relaxes to another structure in HSE06.", "r²SCAN": 0.15, "LAK": 0.15, "HSE06": 0.15}, {"member": "In:Ga:Zn = 1:1:0, cooled at 10 K/ps", "note": "Over 24 values, with a standard error of about 0.09. In 4, the form leaves a lasting rearrangement of the film. In 1, the form relaxes to another structure in HSE06. In 1, the form lies over another that a wider search found at its site.", "r²SCAN": 0.22, "LAK": 0.23, "HSE06": 0.23}, {"member": "In:Ga:Zn = 1:2:0, cooled at 10 K/ps", "note": "Over 24 values, with a standard error of about 0.10. In 2, the form leaves a lasting rearrangement of the film. In 2, the form lies over another that a wider search found at its site. In 1, the form relaxes to another structure in HSE06.", "r²SCAN": 0.26, "LAK": 0.27, "HSE06": 0.27}, {"member": "In:Ga:Zn = 1:5:0, cooled at 10 K/ps", "note": "Over 24 values, with a standard error of about 0.07. In 8, the form leaves a lasting rearrangement of the film. In 2, the form relaxes to another structure in HSE06. In 1, the form lies over another that a wider search found at its site.", "r²SCAN": 0.27, "LAK": 0.28, "HSE06": 0.28}, {"member": "In:Ga:Zn = 0:1:0, cooled at 10 K/ps", "note": "Over 24 values, with a standard error of about 0.09. In 2, the form leaves a lasting rearrangement of the film.", "r²SCAN": 0.39, "LAK": 0.4, "HSE06": 0.41}], "agreement": {"margin": 0.14, "all methods": {"on_each_member's_sign": {"agree": 6, "disagree": 0, "too_close_to_tell": 1}, "on_each_pair's_order": {"agree": 7, "disagree": 0, "too_close_to_tell": 14}}, "LAK against r²SCAN": {"on_each_member's_sign": {"agree": 6, "disagree": 0, "too_close_to_tell": 1}, "on_each_pair's_order": {"agree": 7, "disagree": 0, "too_close_to_tell": 14}, "mean_difference": 0.00714, "mean_absolute_difference_as_percent_of_the_mean_size": 3.2, "mean_absolute_difference_in_changes_between_members_as_percent_of_their_mean_size": null}, "HSE06 against r²SCAN": {"on_each_member's_sign": {"agree": 6, "disagree": 0, "too_close_to_tell": 1}, "on_each_pair's_order": {"agree": 7, "disagree": 0, "too_close_to_tell": 14}, "mean_difference": 0.00857, "mean_absolute_difference_as_percent_of_the_mean_size": 3.9, "mean_absolute_difference_in_changes_between_members_as_percent_of_their_mean_size": null}}}, {"quantity": "the mean over a film of the O 1s shift of the most changed O within 4 Å at charge −1 (with two electrons trapped on metals), with the hole, in eV", "methods_and_checks": ["Plane-wave PAW DFT in VASP 6.6.1, with the potentials In_d, Ga_d_GW, Zn, O and H, at 450 eV, in a periodic amorphous cell of about 72 metal atoms, made self-consistent at the one k-point (¼, ¼, ¼). Each run begins with a rough one in PBEsol, which in a charged cell gives a BRMIX warning, as it starts from neutral atoms. Every run is a single point at a structure that r²SCAN relaxed in our DFT code, in a cell that a learned potential had quenched. A defect's structure is a minimum from a search about one site. It needn't be the lowest there, nor its charge the stable one. The cell has one defect for about 100 O, and a uniform background cancels any charge. Its O are matched to the perfect film's by the least movement, which also names any vacant site, and a distance from the defect is from the nearest of that site and its H. r²SCAN and LAK are meta-GGAs, and HSE06 is a screened hybrid. A shift is a core electron's binding energy, as XPS sees it, less its element's mean in the perfect cell. An initial-state shift has no hole, and is that of the depth of r²SCAN's 1s level, for the metals too. A shift with the hole comes from the cost in total energy of taking an electron from one atom's O 1s, In 3d, Ga 2p or Zn 2p shell and out of the cell, while the valence electrons relax, without spin, and the atoms and the other core electrons are held. That cost less the 1s level's depth is set against its mean over eight O, or two atoms of that metal, drawn at random from the perfect cell, and the difference is added to the initial-state shift. A defect's cell is aligned with the perfect one on the levels of the half of the atoms that lie furthest from the defect. The atoms described are any hydroxyl's O, the nearest metal to any H on metal and, where electrons are trapped, the nearby metal or pair of metals whose spheres gain most s electrons in r²SCAN. Beside an H, those must also match the metals that hold the electrons in our DFT code. If that leaves no O or no metal, the most changed one is added, which is that within 4 Å whose 1s level the defect moves most, up or down. In, Ga and Zn count as bonded to O within 2.65, 2.35 and 2.5 Å, and to H within 2.45, 2.2 and 2.25, and H to O within 1.3. An initial-state shift can have the wrong sign beside a defect: in our first 450 or so defects, r²SCAN's hole added 0.4 to 1.0 eV at a hydroxyl, and took 0.3 to 1.0 eV from a metal with trapped electrons, 0.2 ± 0.1 from a hydride's metal and 0.1 ± 0.2 from an O beside a vacancy. Beside a charged defect that was alone, with no free carriers, the shifts would be roughly 0.2 eV higher for each positive charge and lower for each negative one, which can be 100% of them, and that isn't added. The few drawn atoms leave the zero of the shifts with a hole unsure by about 0.04 eV, or 8% of a shift of 0.5 eV. In five defects' cells, a cutoff of 600 eV or four k-points moved r²SCAN's shifts by at most 0.01 eV, or 2% of their mean size. Between gases, such shifts were within about 5% of those of PySCF with all electrons, though each metal had only two or three gases. No larger cell was tried, and no second code has repeated a film. Against hydroxyls' measured O 1s shifts in eight crystalline hydroxides and oxyhydroxides, r²SCAN's were 14% (0.16 eV) off on average, mostly too small, which passes our bar of 25%. LAK's and HSE06's were 12% off. In amorphous InGaZnO₄, ZnGa₂O₄ and ZnAl₂O₄, seven separations of O 1s from a metal's line, less the same in that metal's own oxide, were 92% (0.23 eV) off in r²SCAN, which misses that bar, though the sources themselves scatter by 0.1 to 0.3 eV. The shifts of metal–metal bonds in GaSe and InSe had the right sign and were 33% too small, but are too few for a test. No shift at a vacancy or a hydride was checked. Sites with no such form, which can be most of them, give no value. Two sites that lead to one form count once, and a quantity is over those that have it in all its methods. The methods share their atoms, so they can agree on a difference that is only the sample's scatter."], "members": [{"member": "In:Ga:Zn = 1:0:0, cooled at 30 K/ps", "note": "Over 9 values, with a standard error of about 0.15. In 8, the form is shallow in r²SCAN, and may ionise in a larger cell. In 9, the form is of a sort that in HSE06 is almost never as stable as charge +1, except in Ga-rich films with no In. In 1, the form relaxes to another structure in HSE06. In 3, the form lies over another that a wider search found at its site. In 2, the form leaves a lasting rearrangement of the film.", "r²SCAN": -0.37, "LAK": -0.4, "HSE06": -0.4}, {"member": "In:Ga:Zn = 3:1:0, cooled at 10 K/ps", "note": "Over 18 values, with a standard error of about 0.10. In 15, the form is shallow in r²SCAN, and may ionise in a larger cell. In 3, the form leaves a lasting rearrangement of the film. In 18, the form is of a sort that in HSE06 is almost never as stable as charge +1, except in Ga-rich films with no In. In 6, the form lies over another that a wider search found at its site. In 2, the form relaxes to another structure in HSE06.", "r²SCAN": -0.28, "LAK": -0.3, "HSE06": -0.3}, {"member": "In:Ga:Zn = 2:1:0, cooled at 10 K/ps", "note": "Over 23 values, with a standard error of about 0.09. In 15, the form lies over another that a wider search found at its site. In 23, the form is of a sort that in HSE06 is almost never as stable as charge +1, except in Ga-rich films with no In. In 16, the form is shallow in r²SCAN, and may ionise in a larger cell. In 2, the form relaxes to another structure in HSE06. In 7, the form leaves a lasting rearrangement of the film.", "r²SCAN": -0.16, "LAK": -0.17, "HSE06": -0.18}, {"member": "In:Ga:Zn = 1:1:0, cooled at 10 K/ps", "note": "Over 33 values, with a standard error of about 0.10. In 33, the form is of a sort that in HSE06 is almost never as stable as charge +1, except in Ga-rich films with no In. In 6, the form leaves a lasting rearrangement of the film. In 19, the form lies over another that a wider search found at its site. In 14, the form is shallow in r²SCAN, and may ionise in a larger cell. In 2, the form relaxes to another structure in HSE06.", "r²SCAN": -0.36, "LAK": -0.38, "HSE06": -0.38}, {"member": "In:Ga:Zn = 1:2:0, cooled at 10 K/ps", "note": "Over 25 values, with a standard error of about 0.12. In 25, the form is of a sort that in HSE06 is almost never as stable as charge +1, except in Ga-rich films with no In. In 1, the form relaxes to another structure in HSE06. In 11, the form lies over another that a wider search found at its site. In 4, the form is shallow in r²SCAN, and may ionise in a larger cell. In 4, the form leaves a lasting rearrangement of the film.", "r²SCAN": -0.24, "LAK": -0.25, "HSE06": -0.26}, {"member": "In:Ga:Zn = 1:5:0, cooled at 10 K/ps", "note": "Over 29 values, with a standard error of about 0.10. In 15, the form lies over another that a wider search found at its site. In 29, the form is of a sort that in HSE06 is almost never as stable as charge +1, except in Ga-rich films with no In. In 4, the form leaves a lasting rearrangement of the film. In 4, the form is shallow in r²SCAN, and may ionise in a larger cell. In 1, the form relaxes to another structure in HSE06.", "r²SCAN": -0.41, "LAK": -0.42, "HSE06": -0.42}, {"member": "In:Ga:Zn = 0:1:0, cooled at 10 K/ps", "note": "Over 27 values, with a standard error of about 0.10. In 27, the form is of a sort that in HSE06 is almost never as stable as charge +1, except in Ga-rich films with no In. In 4, the form leaves a lasting rearrangement of the film. In 7, the form lies over another that a wider search found at its site. In 1, the form relaxes to another structure in HSE06.", "r²SCAN": -0.34, "LAK": -0.35, "HSE06": -0.35}], "agreement": {"margin": 0.21, "all methods": {"on_each_member's_sign": {"agree": 6, "disagree": 0, "too_close_to_tell": 1}, "on_each_pair's_order": {"agree": 1, "disagree": 0, "too_close_to_tell": 20}}, "LAK against r²SCAN": {"on_each_member's_sign": {"agree": 6, "disagree": 0, "too_close_to_tell": 1}, "on_each_pair's_order": {"agree": 1, "disagree": 0, "too_close_to_tell": 20}, "mean_difference": -0.0157, "mean_absolute_difference_as_percent_of_the_mean_size": 5.1, "mean_absolute_difference_in_changes_between_members_as_percent_of_their_mean_size": null}, "HSE06 against r²SCAN": {"on_each_member's_sign": {"agree": 6, "disagree": 0, "too_close_to_tell": 1}, "on_each_pair's_order": {"agree": 1, "disagree": 0, "too_close_to_tell": 20}, "mean_difference": -0.0186, "mean_absolute_difference_as_percent_of_the_mean_size": 6.0, "mean_absolute_difference_in_changes_between_members_as_percent_of_their_mean_size": null}}}, {"quantity": "the mean over a film of the change from the perfect film in the mean initial-state shift of the O within 4 Å of the defect at charge +1, in eV", "methods_and_checks": ["Plane-wave PAW DFT in VASP 6.6.1, with the potentials In_d, Ga_d_GW, Zn, O and H, at 450 eV, in a periodic amorphous cell of about 72 metal atoms, made self-consistent at the one k-point (¼, ¼, ¼). Each run begins with a rough one in PBEsol, which in a charged cell gives a BRMIX warning, as it starts from neutral atoms. Every run is a single point at a structure that r²SCAN relaxed in our DFT code, in a cell that a learned potential had quenched. A defect's structure is a minimum from a search about one site. It needn't be the lowest there, nor its charge the stable one. The cell has one defect for about 100 O, and a uniform background cancels any charge. Its O are matched to the perfect film's by the least movement, which also names any vacant site, and a distance from the defect is from the nearest of that site and its H. r²SCAN and LAK are meta-GGAs, and HSE06 is a screened hybrid. A shift is a core electron's binding energy, as XPS sees it, less its element's mean in the perfect cell. An initial-state shift has no hole, and is that of the depth of r²SCAN's 1s level, for the metals too. A shift with the hole comes from the cost in total energy of taking an electron from one atom's O 1s, In 3d, Ga 2p or Zn 2p shell and out of the cell, while the valence electrons relax, without spin, and the atoms and the other core electrons are held. That cost less the 1s level's depth is set against its mean over eight O, or two atoms of that metal, drawn at random from the perfect cell, and the difference is added to the initial-state shift. A defect's cell is aligned with the perfect one on the levels of the half of the atoms that lie furthest from the defect. The atoms described are any hydroxyl's O, the nearest metal to any H on metal and, where electrons are trapped, the nearby metal or pair of metals whose spheres gain most s electrons in r²SCAN. Beside an H, those must also match the metals that hold the electrons in our DFT code. If that leaves no O or no metal, the most changed one is added, which is that within 4 Å whose 1s level the defect moves most, up or down. In, Ga and Zn count as bonded to O within 2.65, 2.35 and 2.5 Å, and to H within 2.45, 2.2 and 2.25, and H to O within 1.3. An initial-state shift can have the wrong sign beside a defect: in our first 450 or so defects, r²SCAN's hole added 0.4 to 1.0 eV at a hydroxyl, and took 0.3 to 1.0 eV from a metal with trapped electrons, 0.2 ± 0.1 from a hydride's metal and 0.1 ± 0.2 from an O beside a vacancy. Beside a charged defect that was alone, with no free carriers, the shifts would be roughly 0.2 eV higher for each positive charge and lower for each negative one, which can be 100% of them, and that isn't added. The few drawn atoms leave the zero of the shifts with a hole unsure by about 0.04 eV, or 8% of a shift of 0.5 eV. In five defects' cells, a cutoff of 600 eV or four k-points moved r²SCAN's shifts by at most 0.01 eV, or 2% of their mean size. Between gases, such shifts were within about 5% of those of PySCF with all electrons, though each metal had only two or three gases. No larger cell was tried, and no second code has repeated a film. Against hydroxyls' measured O 1s shifts in eight crystalline hydroxides and oxyhydroxides, r²SCAN's were 14% (0.16 eV) off on average, mostly too small, which passes our bar of 25%. LAK's and HSE06's were 12% off. In amorphous InGaZnO₄, ZnGa₂O₄ and ZnAl₂O₄, seven separations of O 1s from a metal's line, less the same in that metal's own oxide, were 92% (0.23 eV) off in r²SCAN, which misses that bar, though the sources themselves scatter by 0.1 to 0.3 eV. The shifts of metal–metal bonds in GaSe and InSe had the right sign and were 33% too small, but are too few for a test. No shift at a vacancy or a hydride was checked. Sites with no such form, which can be most of them, give no value. Two sites that lead to one form count once, and a quantity is over those that have it in all its methods. The methods share their atoms, so they can agree on a difference that is only the sample's scatter."], "members": [{"member": "In:Ga:Zn = 1:0:0, cooled at 30 K/ps", "note": "Over 21 values, with a standard error of about 0.02. In 4, the form leaves a lasting rearrangement of the film. In 1, the form lies over another that a wider search found at its site.", "r²SCAN": 0.09}, {"member": "In:Ga:Zn = 3:1:0, cooled at 10 K/ps", "note": "Over 24 values, with a standard error of about 0.01. In 1, the form lies over another that a wider search found at its site. In 3, the form leaves a lasting rearrangement of the film. In 1, the form relaxes to another structure in HSE06.", "r²SCAN": 0.1}, {"member": "In:Ga:Zn = 2:1:0, cooled at 10 K/ps", "note": "Over 24 values, with a standard error of about 0.02. In 6, the form leaves a lasting rearrangement of the film. In 1, the form relaxes to another structure in HSE06.", "r²SCAN": 0.09}, {"member": "In:Ga:Zn = 1:1:0, cooled at 10 K/ps", "note": "Over 24 values, with a standard error of about 0.02. In 4, the form leaves a lasting rearrangement of the film. In 1, the form relaxes to another structure in HSE06. In 1, the form lies over another that a wider search found at its site.", "r²SCAN": 0.11}, {"member": "In:Ga:Zn = 1:2:0, cooled at 10 K/ps", "note": "Over 24 values, with a standard error of about 0.02. In 2, the form leaves a lasting rearrangement of the film. In 2, the form lies over another that a wider search found at its site. In 1, the form relaxes to another structure in HSE06.", "r²SCAN": 0.13}, {"member": "In:Ga:Zn = 1:5:0, cooled at 10 K/ps", "note": "Over 24 values, with a standard error of about 0.02. In 8, the form leaves a lasting rearrangement of the film. In 2, the form relaxes to another structure in HSE06. In 1, the form lies over another that a wider search found at its site.", "r²SCAN": 0.14}, {"member": "In:Ga:Zn = 0:1:0, cooled at 10 K/ps", "note": "Over 24 values, with a standard error of about 0.02. In 2, the form leaves a lasting rearrangement of the film.", "r²SCAN": 0.15}]}, {"quantity": "the mean over a film of the change from the perfect film in the mean initial-state shift of the O within 4 Å of the defect at charge −1 (with two electrons trapped on metals), in eV", "methods_and_checks": ["Plane-wave PAW DFT in VASP 6.6.1, with the potentials In_d, Ga_d_GW, Zn, O and H, at 450 eV, in a periodic amorphous cell of about 72 metal atoms, made self-consistent at the one k-point (¼, ¼, ¼). Each run begins with a rough one in PBEsol, which in a charged cell gives a BRMIX warning, as it starts from neutral atoms. Every run is a single point at a structure that r²SCAN relaxed in our DFT code, in a cell that a learned potential had quenched. A defect's structure is a minimum from a search about one site. It needn't be the lowest there, nor its charge the stable one. The cell has one defect for about 100 O, and a uniform background cancels any charge. Its O are matched to the perfect film's by the least movement, which also names any vacant site, and a distance from the defect is from the nearest of that site and its H. r²SCAN and LAK are meta-GGAs, and HSE06 is a screened hybrid. A shift is a core electron's binding energy, as XPS sees it, less its element's mean in the perfect cell. An initial-state shift has no hole, and is that of the depth of r²SCAN's 1s level, for the metals too. A shift with the hole comes from the cost in total energy of taking an electron from one atom's O 1s, In 3d, Ga 2p or Zn 2p shell and out of the cell, while the valence electrons relax, without spin, and the atoms and the other core electrons are held. That cost less the 1s level's depth is set against its mean over eight O, or two atoms of that metal, drawn at random from the perfect cell, and the difference is added to the initial-state shift. A defect's cell is aligned with the perfect one on the levels of the half of the atoms that lie furthest from the defect. The atoms described are any hydroxyl's O, the nearest metal to any H on metal and, where electrons are trapped, the nearby metal or pair of metals whose spheres gain most s electrons in r²SCAN. Beside an H, those must also match the metals that hold the electrons in our DFT code. If that leaves no O or no metal, the most changed one is added, which is that within 4 Å whose 1s level the defect moves most, up or down. In, Ga and Zn count as bonded to O within 2.65, 2.35 and 2.5 Å, and to H within 2.45, 2.2 and 2.25, and H to O within 1.3. An initial-state shift can have the wrong sign beside a defect: in our first 450 or so defects, r²SCAN's hole added 0.4 to 1.0 eV at a hydroxyl, and took 0.3 to 1.0 eV from a metal with trapped electrons, 0.2 ± 0.1 from a hydride's metal and 0.1 ± 0.2 from an O beside a vacancy. Beside a charged defect that was alone, with no free carriers, the shifts would be roughly 0.2 eV higher for each positive charge and lower for each negative one, which can be 100% of them, and that isn't added. The few drawn atoms leave the zero of the shifts with a hole unsure by about 0.04 eV, or 8% of a shift of 0.5 eV. In five defects' cells, a cutoff of 600 eV or four k-points moved r²SCAN's shifts by at most 0.01 eV, or 2% of their mean size. Between gases, such shifts were within about 5% of those of PySCF with all electrons, though each metal had only two or three gases. No larger cell was tried, and no second code has repeated a film. Against hydroxyls' measured O 1s shifts in eight crystalline hydroxides and oxyhydroxides, r²SCAN's were 14% (0.16 eV) off on average, mostly too small, which passes our bar of 25%. LAK's and HSE06's were 12% off. In amorphous InGaZnO₄, ZnGa₂O₄ and ZnAl₂O₄, seven separations of O 1s from a metal's line, less the same in that metal's own oxide, were 92% (0.23 eV) off in r²SCAN, which misses that bar, though the sources themselves scatter by 0.1 to 0.3 eV. The shifts of metal–metal bonds in GaSe and InSe had the right sign and were 33% too small, but are too few for a test. No shift at a vacancy or a hydride was checked. Sites with no such form, which can be most of them, give no value. Two sites that lead to one form count once, and a quantity is over those that have it in all its methods. The methods share their atoms, so they can agree on a difference that is only the sample's scatter."], "members": [{"member": "In:Ga:Zn = 1:0:0, cooled at 30 K/ps", "note": "Over 9 values, with a standard error of about 0.02. In 8, the form is shallow in r²SCAN, and may ionise in a larger cell. In 9, the form is of a sort that in HSE06 is almost never as stable as charge +1, except in Ga-rich films with no In. In 1, the form relaxes to another structure in HSE06. In 3, the form lies over another that a wider search found at its site. In 2, the form leaves a lasting rearrangement of the film.", "r²SCAN": -0.03}, {"member": "In:Ga:Zn = 3:1:0, cooled at 10 K/ps", "note": "Over 18 values, with a standard error of about 0.03. In 15, the form is shallow in r²SCAN, and may ionise in a larger cell. In 3, the form leaves a lasting rearrangement of the film. In 18, the form is of a sort that in HSE06 is almost never as stable as charge +1, except in Ga-rich films with no In. In 6, the form lies over another that a wider search found at its site. In 2, the form relaxes to another structure in HSE06.", "r²SCAN": -0.06}, {"member": "In:Ga:Zn = 2:1:0, cooled at 10 K/ps", "note": "Over 23 values, with a standard error of about 0.03. In 15, the form lies over another that a wider search found at its site. In 23, the form is of a sort that in HSE06 is almost never as stable as charge +1, except in Ga-rich films with no In. In 16, the form is shallow in r²SCAN, and may ionise in a larger cell. In 2, the form relaxes to another structure in HSE06. In 7, the form leaves a lasting rearrangement of the film.", "r²SCAN": -0.04}, {"member": "In:Ga:Zn = 1:1:0, cooled at 10 K/ps", "note": "Over 33 values, with a standard error of about 0.02. In 33, the form is of a sort that in HSE06 is almost never as stable as charge +1, except in Ga-rich films with no In. In 6, the form leaves a lasting rearrangement of the film. In 19, the form lies over another that a wider search found at its site. In 14, the form is shallow in r²SCAN, and may ionise in a larger cell. In 2, the form relaxes to another structure in HSE06.", "r²SCAN": -0.06}, {"member": "In:Ga:Zn = 1:2:0, cooled at 10 K/ps", "note": "Over 25 values, with a standard error of about 0.02. In 25, the form is of a sort that in HSE06 is almost never as stable as charge +1, except in Ga-rich films with no In. In 1, the form relaxes to another structure in HSE06. In 11, the form lies over another that a wider search found at its site. In 4, the form is shallow in r²SCAN, and may ionise in a larger cell. In 4, the form leaves a lasting rearrangement of the film.", "r²SCAN": -0.06}, {"member": "In:Ga:Zn = 1:5:0, cooled at 10 K/ps", "note": "Over 29 values, with a standard error of about 0.01. In 15, the form lies over another that a wider search found at its site. In 29, the form is of a sort that in HSE06 is almost never as stable as charge +1, except in Ga-rich films with no In. In 4, the form leaves a lasting rearrangement of the film. In 4, the form is shallow in r²SCAN, and may ionise in a larger cell. In 1, the form relaxes to another structure in HSE06.", "r²SCAN": -0.09}, {"member": "In:Ga:Zn = 0:1:0, cooled at 10 K/ps", "note": "Over 27 values, with a standard error of about 0.02. In 27, the form is of a sort that in HSE06 is almost never as stable as charge +1, except in Ga-rich films with no In. In 4, the form leaves a lasting rearrangement of the film. In 7, the form lies over another that a wider search found at its site. In 1, the form relaxes to another structure in HSE06.", "r²SCAN": -0.1}]}, {"quantity": "the mean over a film of the change from the perfect film in the number of the cell's O with an initial-state shift of over +0.8 eV at charge +1", "methods_and_checks": ["Plane-wave PAW DFT in VASP 6.6.1, with the potentials In_d, Ga_d_GW, Zn, O and H, at 450 eV, in a periodic amorphous cell of about 72 metal atoms, made self-consistent at the one k-point (¼, ¼, ¼). Each run begins with a rough one in PBEsol, which in a charged cell gives a BRMIX warning, as it starts from neutral atoms. Every run is a single point at a structure that r²SCAN relaxed in our DFT code, in a cell that a learned potential had quenched. A defect's structure is a minimum from a search about one site. It needn't be the lowest there, nor its charge the stable one. The cell has one defect for about 100 O, and a uniform background cancels any charge. Its O are matched to the perfect film's by the least movement, which also names any vacant site, and a distance from the defect is from the nearest of that site and its H. r²SCAN and LAK are meta-GGAs, and HSE06 is a screened hybrid. A shift is a core electron's binding energy, as XPS sees it, less its element's mean in the perfect cell. An initial-state shift has no hole, and is that of the depth of r²SCAN's 1s level, for the metals too. A shift with the hole comes from the cost in total energy of taking an electron from one atom's O 1s, In 3d, Ga 2p or Zn 2p shell and out of the cell, while the valence electrons relax, without spin, and the atoms and the other core electrons are held. That cost less the 1s level's depth is set against its mean over eight O, or two atoms of that metal, drawn at random from the perfect cell, and the difference is added to the initial-state shift. A defect's cell is aligned with the perfect one on the levels of the half of the atoms that lie furthest from the defect. The atoms described are any hydroxyl's O, the nearest metal to any H on metal and, where electrons are trapped, the nearby metal or pair of metals whose spheres gain most s electrons in r²SCAN. Beside an H, those must also match the metals that hold the electrons in our DFT code. If that leaves no O or no metal, the most changed one is added, which is that within 4 Å whose 1s level the defect moves most, up or down. In, Ga and Zn count as bonded to O within 2.65, 2.35 and 2.5 Å, and to H within 2.45, 2.2 and 2.25, and H to O within 1.3. An initial-state shift can have the wrong sign beside a defect: in our first 450 or so defects, r²SCAN's hole added 0.4 to 1.0 eV at a hydroxyl, and took 0.3 to 1.0 eV from a metal with trapped electrons, 0.2 ± 0.1 from a hydride's metal and 0.1 ± 0.2 from an O beside a vacancy. Beside a charged defect that was alone, with no free carriers, the shifts would be roughly 0.2 eV higher for each positive charge and lower for each negative one, which can be 100% of them, and that isn't added. The few drawn atoms leave the zero of the shifts with a hole unsure by about 0.04 eV, or 8% of a shift of 0.5 eV. In five defects' cells, a cutoff of 600 eV or four k-points moved r²SCAN's shifts by at most 0.01 eV, or 2% of their mean size. Between gases, such shifts were within about 5% of those of PySCF with all electrons, though each metal had only two or three gases. No larger cell was tried, and no second code has repeated a film. Against hydroxyls' measured O 1s shifts in eight crystalline hydroxides and oxyhydroxides, r²SCAN's were 14% (0.16 eV) off on average, mostly too small, which passes our bar of 25%. LAK's and HSE06's were 12% off. In amorphous InGaZnO₄, ZnGa₂O₄ and ZnAl₂O₄, seven separations of O 1s from a metal's line, less the same in that metal's own oxide, were 92% (0.23 eV) off in r²SCAN, which misses that bar, though the sources themselves scatter by 0.1 to 0.3 eV. The shifts of metal–metal bonds in GaSe and InSe had the right sign and were 33% too small, but are too few for a test. No shift at a vacancy or a hydride was checked. Sites with no such form, which can be most of them, give no value. Two sites that lead to one form count once, and a quantity is over those that have it in all its methods. The methods share their atoms, so they can agree on a difference that is only the sample's scatter."], "members": [{"member": "In:Ga:Zn = 1:0:0, cooled at 30 K/ps", "note": "Over 21 values, with a standard error of about 0.16. In 4, the form leaves a lasting rearrangement of the film. In 1, the form lies over another that a wider search found at its site.", "r²SCAN": 0.48}, {"member": "In:Ga:Zn = 3:1:0, cooled at 10 K/ps", "note": "Over 24 values, with a standard error of about 0.21. In 1, the form lies over another that a wider search found at its site. In 3, the form leaves a lasting rearrangement of the film. In 1, the form relaxes to another structure in HSE06.", "r²SCAN": 0.17}, {"member": "In:Ga:Zn = 2:1:0, cooled at 10 K/ps", "note": "Over 24 values, with a standard error of about 0.23. In 6, the form leaves a lasting rearrangement of the film. In 1, the form relaxes to another structure in HSE06.", "r²SCAN": 0.21}, {"member": "In:Ga:Zn = 1:1:0, cooled at 10 K/ps", "note": "Over 24 values, with a standard error of about 0.21. In 4, the form leaves a lasting rearrangement of the film. In 1, the form relaxes to another structure in HSE06. In 1, the form lies over another that a wider search found at its site.", "r²SCAN": 0.75}, {"member": "In:Ga:Zn = 1:2:0, cooled at 10 K/ps", "note": "Over 24 values, with a standard error of about 0.23. In 2, the form leaves a lasting rearrangement of the film. In 2, the form lies over another that a wider search found at its site. In 1, the form relaxes to another structure in HSE06.", "r²SCAN": 0.96}, {"member": "In:Ga:Zn = 1:5:0, cooled at 10 K/ps", "note": "Over 24 values, with a standard error of about 0.30. In 8, the form leaves a lasting rearrangement of the film. In 2, the form relaxes to another structure in HSE06. In 1, the form lies over another that a wider search found at its site.", "r²SCAN": 0.92}, {"member": "In:Ga:Zn = 0:1:0, cooled at 10 K/ps", "note": "Over 24 values, with a standard error of about 0.30. In 2, the form leaves a lasting rearrangement of the film.", "r²SCAN": 1.12}]}, {"quantity": "the mean over a film of the change from the perfect film in the number of the cell's O with an initial-state shift of over +0.8 eV at charge −1 (with two electrons trapped on metals)", "methods_and_checks": ["Plane-wave PAW DFT in VASP 6.6.1, with the potentials In_d, Ga_d_GW, Zn, O and H, at 450 eV, in a periodic amorphous cell of about 72 metal atoms, made self-consistent at the one k-point (¼, ¼, ¼). Each run begins with a rough one in PBEsol, which in a charged cell gives a BRMIX warning, as it starts from neutral atoms. Every run is a single point at a structure that r²SCAN relaxed in our DFT code, in a cell that a learned potential had quenched. A defect's structure is a minimum from a search about one site. It needn't be the lowest there, nor its charge the stable one. The cell has one defect for about 100 O, and a uniform background cancels any charge. Its O are matched to the perfect film's by the least movement, which also names any vacant site, and a distance from the defect is from the nearest of that site and its H. r²SCAN and LAK are meta-GGAs, and HSE06 is a screened hybrid. A shift is a core electron's binding energy, as XPS sees it, less its element's mean in the perfect cell. An initial-state shift has no hole, and is that of the depth of r²SCAN's 1s level, for the metals too. A shift with the hole comes from the cost in total energy of taking an electron from one atom's O 1s, In 3d, Ga 2p or Zn 2p shell and out of the cell, while the valence electrons relax, without spin, and the atoms and the other core electrons are held. That cost less the 1s level's depth is set against its mean over eight O, or two atoms of that metal, drawn at random from the perfect cell, and the difference is added to the initial-state shift. A defect's cell is aligned with the perfect one on the levels of the half of the atoms that lie furthest from the defect. The atoms described are any hydroxyl's O, the nearest metal to any H on metal and, where electrons are trapped, the nearby metal or pair of metals whose spheres gain most s electrons in r²SCAN. Beside an H, those must also match the metals that hold the electrons in our DFT code. If that leaves no O or no metal, the most changed one is added, which is that within 4 Å whose 1s level the defect moves most, up or down. In, Ga and Zn count as bonded to O within 2.65, 2.35 and 2.5 Å, and to H within 2.45, 2.2 and 2.25, and H to O within 1.3. An initial-state shift can have the wrong sign beside a defect: in our first 450 or so defects, r²SCAN's hole added 0.4 to 1.0 eV at a hydroxyl, and took 0.3 to 1.0 eV from a metal with trapped electrons, 0.2 ± 0.1 from a hydride's metal and 0.1 ± 0.2 from an O beside a vacancy. Beside a charged defect that was alone, with no free carriers, the shifts would be roughly 0.2 eV higher for each positive charge and lower for each negative one, which can be 100% of them, and that isn't added. The few drawn atoms leave the zero of the shifts with a hole unsure by about 0.04 eV, or 8% of a shift of 0.5 eV. In five defects' cells, a cutoff of 600 eV or four k-points moved r²SCAN's shifts by at most 0.01 eV, or 2% of their mean size. Between gases, such shifts were within about 5% of those of PySCF with all electrons, though each metal had only two or three gases. No larger cell was tried, and no second code has repeated a film. Against hydroxyls' measured O 1s shifts in eight crystalline hydroxides and oxyhydroxides, r²SCAN's were 14% (0.16 eV) off on average, mostly too small, which passes our bar of 25%. LAK's and HSE06's were 12% off. In amorphous InGaZnO₄, ZnGa₂O₄ and ZnAl₂O₄, seven separations of O 1s from a metal's line, less the same in that metal's own oxide, were 92% (0.23 eV) off in r²SCAN, which misses that bar, though the sources themselves scatter by 0.1 to 0.3 eV. The shifts of metal–metal bonds in GaSe and InSe had the right sign and were 33% too small, but are too few for a test. No shift at a vacancy or a hydride was checked. Sites with no such form, which can be most of them, give no value. Two sites that lead to one form count once, and a quantity is over those that have it in all its methods. The methods share their atoms, so they can agree on a difference that is only the sample's scatter."], "members": [{"member": "In:Ga:Zn = 1:0:0, cooled at 30 K/ps", "note": "Over 9 values, with a standard error of about 0.22. In 8, the form is shallow in r²SCAN, and may ionise in a larger cell. In 9, the form is of a sort that in HSE06 is almost never as stable as charge +1, except in Ga-rich films with no In. In 1, the form relaxes to another structure in HSE06. In 3, the form lies over another that a wider search found at its site. In 2, the form leaves a lasting rearrangement of the film.", "r²SCAN": -0.22}, {"member": "In:Ga:Zn = 3:1:0, cooled at 10 K/ps", "note": "Over 18 values, with a standard error of about 0.19. In 15, the form is shallow in r²SCAN, and may ionise in a larger cell. In 3, the form leaves a lasting rearrangement of the film. In 18, the form is of a sort that in HSE06 is almost never as stable as charge +1, except in Ga-rich films with no In. In 6, the form lies over another that a wider search found at its site. In 2, the form relaxes to another structure in HSE06.", "r²SCAN": -0.22}, {"member": "In:Ga:Zn = 2:1:0, cooled at 10 K/ps", "note": "Over 23 values, with a standard error of about 0.20. In 15, the form lies over another that a wider search found at its site. In 23, the form is of a sort that in HSE06 is almost never as stable as charge +1, except in Ga-rich films with no In. In 16, the form is shallow in r²SCAN, and may ionise in a larger cell. In 2, the form relaxes to another structure in HSE06. In 7, the form leaves a lasting rearrangement of the film.", "r²SCAN": -0.61}, {"member": "In:Ga:Zn = 1:1:0, cooled at 10 K/ps", "note": "Over 33 values, with a standard error of about 0.14. In 33, the form is of a sort that in HSE06 is almost never as stable as charge +1, except in Ga-rich films with no In. In 6, the form leaves a lasting rearrangement of the film. In 19, the form lies over another that a wider search found at its site. In 14, the form is shallow in r²SCAN, and may ionise in a larger cell. In 2, the form relaxes to another structure in HSE06.", "r²SCAN": -0.24}, {"member": "In:Ga:Zn = 1:2:0, cooled at 10 K/ps", "note": "Over 25 values, with a standard error of about 0.19. In 25, the form is of a sort that in HSE06 is almost never as stable as charge +1, except in Ga-rich films with no In. In 1, the form relaxes to another structure in HSE06. In 11, the form lies over another that a wider search found at its site. In 4, the form is shallow in r²SCAN, and may ionise in a larger cell. In 4, the form leaves a lasting rearrangement of the film.", "r²SCAN": -0.12}, {"member": "In:Ga:Zn = 1:5:0, cooled at 10 K/ps", "note": "Over 29 values, with a standard error of about 0.24. In 15, the form lies over another that a wider search found at its site. In 29, the form is of a sort that in HSE06 is almost never as stable as charge +1, except in Ga-rich films with no In. In 4, the form leaves a lasting rearrangement of the film. In 4, the form is shallow in r²SCAN, and may ionise in a larger cell. In 1, the form relaxes to another structure in HSE06.", "r²SCAN": -0.24}, {"member": "In:Ga:Zn = 0:1:0, cooled at 10 K/ps", "note": "Over 27 values, with a standard error of about 0.14. In 27, the form is of a sort that in HSE06 is almost never as stable as charge +1, except in Ga-rich films with no In. In 4, the form leaves a lasting rearrangement of the film. In 7, the form lies over another that a wider search found at its site. In 1, the form relaxes to another structure in HSE06.", "r²SCAN": -0.44}]}, {"quantity": "the mean over a film of the Ga 2p shift of a metal with a share of the trapped electrons at charge −1 (with two electrons trapped on metals), with the hole, in eV", "methods_and_checks": ["Plane-wave PAW DFT in VASP 6.6.1, with the potentials In_d, Ga_d_GW, Zn, O and H, at 450 eV, in a periodic amorphous cell of about 72 metal atoms, made self-consistent at the one k-point (¼, ¼, ¼). Each run begins with a rough one in PBEsol, which in a charged cell gives a BRMIX warning, as it starts from neutral atoms. Every run is a single point at a structure that r²SCAN relaxed in our DFT code, in a cell that a learned potential had quenched. A defect's structure is a minimum from a search about one site. It needn't be the lowest there, nor its charge the stable one. The cell has one defect for about 100 O, and a uniform background cancels any charge. Its O are matched to the perfect film's by the least movement, which also names any vacant site, and a distance from the defect is from the nearest of that site and its H. r²SCAN and LAK are meta-GGAs, and HSE06 is a screened hybrid. A shift is a core electron's binding energy, as XPS sees it, less its element's mean in the perfect cell. An initial-state shift has no hole, and is that of the depth of r²SCAN's 1s level, for the metals too. A shift with the hole comes from the cost in total energy of taking an electron from one atom's O 1s, In 3d, Ga 2p or Zn 2p shell and out of the cell, while the valence electrons relax, without spin, and the atoms and the other core electrons are held. That cost less the 1s level's depth is set against its mean over eight O, or two atoms of that metal, drawn at random from the perfect cell, and the difference is added to the initial-state shift. A defect's cell is aligned with the perfect one on the levels of the half of the atoms that lie furthest from the defect. The atoms described are any hydroxyl's O, the nearest metal to any H on metal and, where electrons are trapped, the nearby metal or pair of metals whose spheres gain most s electrons in r²SCAN. Beside an H, those must also match the metals that hold the electrons in our DFT code. If that leaves no O or no metal, the most changed one is added, which is that within 4 Å whose 1s level the defect moves most, up or down. In, Ga and Zn count as bonded to O within 2.65, 2.35 and 2.5 Å, and to H within 2.45, 2.2 and 2.25, and H to O within 1.3. An initial-state shift can have the wrong sign beside a defect: in our first 450 or so defects, r²SCAN's hole added 0.4 to 1.0 eV at a hydroxyl, and took 0.3 to 1.0 eV from a metal with trapped electrons, 0.2 ± 0.1 from a hydride's metal and 0.1 ± 0.2 from an O beside a vacancy. Beside a charged defect that was alone, with no free carriers, the shifts would be roughly 0.2 eV higher for each positive charge and lower for each negative one, which can be 100% of them, and that isn't added. The few drawn atoms leave the zero of the shifts with a hole unsure by about 0.04 eV, or 8% of a shift of 0.5 eV. In five defects' cells, a cutoff of 600 eV or four k-points moved r²SCAN's shifts by at most 0.01 eV, or 2% of their mean size. Between gases, such shifts were within about 5% of those of PySCF with all electrons, though each metal had only two or three gases. No larger cell was tried, and no second code has repeated a film. Against hydroxyls' measured O 1s shifts in eight crystalline hydroxides and oxyhydroxides, r²SCAN's were 14% (0.16 eV) off on average, mostly too small, which passes our bar of 25%. LAK's and HSE06's were 12% off. In amorphous InGaZnO₄, ZnGa₂O₄ and ZnAl₂O₄, seven separations of O 1s from a metal's line, less the same in that metal's own oxide, were 92% (0.23 eV) off in r²SCAN, which misses that bar, though the sources themselves scatter by 0.1 to 0.3 eV. The shifts of metal–metal bonds in GaSe and InSe had the right sign and were 33% too small, but are too few for a test. No shift at a vacancy or a hydride was checked. Sites with no such form, which can be most of them, give no value. Two sites that lead to one form count once, and a quantity is over those that have it in all its methods. The methods share their atoms, so they can agree on a difference that is only the sample's scatter."], "members": [{"member": "In:Ga:Zn = 3:1:0, cooled at 10 K/ps", "note": "Over 7 values, with a standard error of about 0.09. In 6, the form is shallow in r²SCAN, and may ionise in a larger cell. In 7, the form is of a sort that in HSE06 is almost never as stable as charge +1, except in Ga-rich films with no In. In 2, the form lies over another that a wider search found at its site. In 1, the form leaves a lasting rearrangement of the film. In 1, the form relaxes to another structure in HSE06.", "r²SCAN": -0.53, "LAK": -0.57, "HSE06": -0.58}, {"member": "In:Ga:Zn = 2:1:0, cooled at 10 K/ps", "note": "Over 16 values, with a standard error of about 0.04. In 12, the form is shallow in r²SCAN, and may ionise in a larger cell. In 13, the form lies over another that a wider search found at its site. In 16, the form is of a sort that in HSE06 is almost never as stable as charge +1, except in Ga-rich films with no In. In 4, the form leaves a lasting rearrangement of the film. In 1, the form relaxes to another structure in HSE06.", "r²SCAN": -0.56, "LAK": -0.63, "HSE06": -0.61}, {"member": "In:Ga:Zn = 1:1:0, cooled at 10 K/ps", "note": "Over 24 values, with a standard error of about 0.07. In 24, the form is of a sort that in HSE06 is almost never as stable as charge +1, except in Ga-rich films with no In. In 6, the form leaves a lasting rearrangement of the film. In 14, the form lies over another that a wider search found at its site. In 9, the form is shallow in r²SCAN, and may ionise in a larger cell. In 2, the form relaxes to another structure in HSE06.", "r²SCAN": -0.53, "LAK": -0.57, "HSE06": -0.57}, {"member": "In:Ga:Zn = 1:2:0, cooled at 10 K/ps", "note": "Over 17 values, with a standard error of about 0.06. In 17, the form is of a sort that in HSE06 is almost never as stable as charge +1, except in Ga-rich films with no In. In 1, the form relaxes to another structure in HSE06. In 9, the form lies over another that a wider search found at its site. In 4, the form leaves a lasting rearrangement of the film.", "r²SCAN": -0.52, "LAK": -0.55, "HSE06": -0.54}, {"member": "In:Ga:Zn = 1:5:0, cooled at 10 K/ps", "note": "Over 42 values, with a standard error of about 0.05. In 21, the form lies over another that a wider search found at its site. In 42, the form is of a sort that in HSE06 is almost never as stable as charge +1, except in Ga-rich films with no In. In 6, the form leaves a lasting rearrangement of the film. In 6, the form is shallow in r²SCAN, and may ionise in a larger cell. In 2, the form relaxes to another structure in HSE06.", "r²SCAN": -0.61, "LAK": -0.64, "HSE06": -0.65}, {"member": "In:Ga:Zn = 0:1:0, cooled at 10 K/ps", "note": "Over 52 values, with a standard error of about 0.04. In 52, the form is of a sort that in HSE06 is almost never as stable as charge +1, except in Ga-rich films with no In. In 8, the form leaves a lasting rearrangement of the film. In 12, the form lies over another that a wider search found at its site. In 2, the form relaxes to another structure in HSE06.", "r²SCAN": -0.49, "LAK": -0.52, "HSE06": -0.53}], "agreement": {"margin": 0.13, "all methods": {"on_each_member's_sign": {"agree": 6, "disagree": 0}, "on_each_pair's_order": {"agree": 0, "disagree": 0, "too_close_to_tell": 15}}, "LAK against r²SCAN": {"on_each_member's_sign": {"agree": 6, "disagree": 0}, "on_each_pair's_order": {"agree": 0, "disagree": 0, "too_close_to_tell": 15}, "mean_difference": -0.04, "mean_absolute_difference_as_percent_of_the_mean_size": 7.4, "mean_absolute_difference_in_changes_between_members_as_percent_of_their_mean_size": null}, "HSE06 against r²SCAN": {"on_each_member's_sign": {"agree": 6, "disagree": 0}, "on_each_pair's_order": {"agree": 0, "disagree": 0, "too_close_to_tell": 15}, "mean_difference": -0.04, "mean_absolute_difference_as_percent_of_the_mean_size": 7.4, "mean_absolute_difference_in_changes_between_members_as_percent_of_their_mean_size": null}}}, {"quantity": "the mean over a film of the Ga 2p shift of the nearest metal to an H on metal at charge +1, with the hole, in eV", "methods_and_checks": ["Plane-wave PAW DFT in VASP 6.6.1, with the potentials In_d, Ga_d_GW, Zn, O and H, at 450 eV, in a periodic amorphous cell of about 72 metal atoms, made self-consistent at the one k-point (¼, ¼, ¼). Each run begins with a rough one in PBEsol, which in a charged cell gives a BRMIX warning, as it starts from neutral atoms. Every run is a single point at a structure that r²SCAN relaxed in our DFT code, in a cell that a learned potential had quenched. A defect's structure is a minimum from a search about one site. It needn't be the lowest there, nor its charge the stable one. The cell has one defect for about 100 O, and a uniform background cancels any charge. Its O are matched to the perfect film's by the least movement, which also names any vacant site, and a distance from the defect is from the nearest of that site and its H. r²SCAN and LAK are meta-GGAs, and HSE06 is a screened hybrid. A shift is a core electron's binding energy, as XPS sees it, less its element's mean in the perfect cell. An initial-state shift has no hole, and is that of the depth of r²SCAN's 1s level, for the metals too. A shift with the hole comes from the cost in total energy of taking an electron from one atom's O 1s, In 3d, Ga 2p or Zn 2p shell and out of the cell, while the valence electrons relax, without spin, and the atoms and the other core electrons are held. That cost less the 1s level's depth is set against its mean over eight O, or two atoms of that metal, drawn at random from the perfect cell, and the difference is added to the initial-state shift. A defect's cell is aligned with the perfect one on the levels of the half of the atoms that lie furthest from the defect. The atoms described are any hydroxyl's O, the nearest metal to any H on metal and, where electrons are trapped, the nearby metal or pair of metals whose spheres gain most s electrons in r²SCAN. Beside an H, those must also match the metals that hold the electrons in our DFT code. If that leaves no O or no metal, the most changed one is added, which is that within 4 Å whose 1s level the defect moves most, up or down. In, Ga and Zn count as bonded to O within 2.65, 2.35 and 2.5 Å, and to H within 2.45, 2.2 and 2.25, and H to O within 1.3. An initial-state shift can have the wrong sign beside a defect: in our first 450 or so defects, r²SCAN's hole added 0.4 to 1.0 eV at a hydroxyl, and took 0.3 to 1.0 eV from a metal with trapped electrons, 0.2 ± 0.1 from a hydride's metal and 0.1 ± 0.2 from an O beside a vacancy. Beside a charged defect that was alone, with no free carriers, the shifts would be roughly 0.2 eV higher for each positive charge and lower for each negative one, which can be 100% of them, and that isn't added. The few drawn atoms leave the zero of the shifts with a hole unsure by about 0.04 eV, or 8% of a shift of 0.5 eV. In five defects' cells, a cutoff of 600 eV or four k-points moved r²SCAN's shifts by at most 0.01 eV, or 2% of their mean size. Between gases, such shifts were within about 5% of those of PySCF with all electrons, though each metal had only two or three gases. No larger cell was tried, and no second code has repeated a film. Against hydroxyls' measured O 1s shifts in eight crystalline hydroxides and oxyhydroxides, r²SCAN's were 14% (0.16 eV) off on average, mostly too small, which passes our bar of 25%. LAK's and HSE06's were 12% off. In amorphous InGaZnO₄, ZnGa₂O₄ and ZnAl₂O₄, seven separations of O 1s from a metal's line, less the same in that metal's own oxide, were 92% (0.23 eV) off in r²SCAN, which misses that bar, though the sources themselves scatter by 0.1 to 0.3 eV. The shifts of metal–metal bonds in GaSe and InSe had the right sign and were 33% too small, but are too few for a test. No shift at a vacancy or a hydride was checked. Sites with no such form, which can be most of them, give no value. Two sites that lead to one form count once, and a quantity is over those that have it in all its methods. The methods share their atoms, so they can agree on a difference that is only the sample's scatter."], "members": [{"member": "In:Ga:Zn = 3:1:0, cooled at 10 K/ps", "note": "Over 10 values, with a standard error of about 0.07. In 1, the form lies over another that a wider search found at its site. In 1, the form leaves a lasting rearrangement of the film. In 1, the form relaxes to another structure in HSE06.", "r²SCAN": 0.17, "LAK": 0.18, "HSE06": 0.18}, {"member": "In:Ga:Zn = 2:1:0, cooled at 10 K/ps", "note": "Over 14 values, with a standard error of about 0.07. In 4, the form leaves a lasting rearrangement of the film. In 1, the form relaxes to another structure in HSE06.", "r²SCAN": 0.13, "LAK": 0.13, "HSE06": 0.13}, {"member": "In:Ga:Zn = 1:1:0, cooled at 10 K/ps", "note": "Over 17 values, with a standard error of about 0.07. In 2, the form leaves a lasting rearrangement of the film. In 1, the form lies over another that a wider search found at its site.", "r²SCAN": 0.16, "LAK": 0.16, "HSE06": 0.17}, {"member": "In:Ga:Zn = 1:2:0, cooled at 10 K/ps", "note": "Over 21 values, with a standard error of about 0.05. In 2, the form lies over another that a wider search found at its site. In 1, the form relaxes to another structure in HSE06. In 1, the form leaves a lasting rearrangement of the film.", "r²SCAN": 0.12, "LAK": 0.13, "HSE06": 0.13}, {"member": "In:Ga:Zn = 1:5:0, cooled at 10 K/ps", "note": "Over 24 values, with a standard error of about 0.07. In 8, the form leaves a lasting rearrangement of the film. In 2, the form relaxes to another structure in HSE06. In 1, the form lies over another that a wider search found at its site.", "r²SCAN": 0.09, "LAK": 0.09, "HSE06": 0.09}, {"member": "In:Ga:Zn = 0:1:0, cooled at 10 K/ps", "note": "Over 24 values, with a standard error of about 0.05. In 2, the form leaves a lasting rearrangement of the film.", "r²SCAN": 0.16, "LAK": 0.16, "HSE06": 0.15}], "agreement": {"margin": 0.1, "all methods": {"on_each_member's_sign": {"agree": 5, "disagree": 0, "too_close_to_tell": 1}, "on_each_pair's_order": {"agree": 0, "disagree": 0, "too_close_to_tell": 15}}, "LAK against r²SCAN": {"on_each_member's_sign": {"agree": 5, "disagree": 0, "too_close_to_tell": 1}, "on_each_pair's_order": {"agree": 0, "disagree": 0, "too_close_to_tell": 15}, "mean_difference": 0.00333, "mean_absolute_difference_as_percent_of_the_mean_size": 2.4, "mean_absolute_difference_in_changes_between_members_as_percent_of_their_mean_size": null}, "HSE06 against r²SCAN": {"on_each_member's_sign": {"agree": 5, "disagree": 0, "too_close_to_tell": 1}, "on_each_pair's_order": {"agree": 0, "disagree": 0, "too_close_to_tell": 15}, "mean_difference": 0.00333, "mean_absolute_difference_as_percent_of_the_mean_size": 4.8, "mean_absolute_difference_in_changes_between_members_as_percent_of_their_mean_size": null}}}, {"quantity": "the mean over a film of the Ga 2p shift of the nearest metal to an H on metal at charge −1 (with two electrons trapped on metals), with the hole, in eV", "methods_and_checks": ["Plane-wave PAW DFT in VASP 6.6.1, with the potentials In_d, Ga_d_GW, Zn, O and H, at 450 eV, in a periodic amorphous cell of about 72 metal atoms, made self-consistent at the one k-point (¼, ¼, ¼). Each run begins with a rough one in PBEsol, which in a charged cell gives a BRMIX warning, as it starts from neutral atoms. Every run is a single point at a structure that r²SCAN relaxed in our DFT code, in a cell that a learned potential had quenched. A defect's structure is a minimum from a search about one site. It needn't be the lowest there, nor its charge the stable one. The cell has one defect for about 100 O, and a uniform background cancels any charge. Its O are matched to the perfect film's by the least movement, which also names any vacant site, and a distance from the defect is from the nearest of that site and its H. r²SCAN and LAK are meta-GGAs, and HSE06 is a screened hybrid. A shift is a core electron's binding energy, as XPS sees it, less its element's mean in the perfect cell. An initial-state shift has no hole, and is that of the depth of r²SCAN's 1s level, for the metals too. A shift with the hole comes from the cost in total energy of taking an electron from one atom's O 1s, In 3d, Ga 2p or Zn 2p shell and out of the cell, while the valence electrons relax, without spin, and the atoms and the other core electrons are held. That cost less the 1s level's depth is set against its mean over eight O, or two atoms of that metal, drawn at random from the perfect cell, and the difference is added to the initial-state shift. A defect's cell is aligned with the perfect one on the levels of the half of the atoms that lie furthest from the defect. The atoms described are any hydroxyl's O, the nearest metal to any H on metal and, where electrons are trapped, the nearby metal or pair of metals whose spheres gain most s electrons in r²SCAN. Beside an H, those must also match the metals that hold the electrons in our DFT code. If that leaves no O or no metal, the most changed one is added, which is that within 4 Å whose 1s level the defect moves most, up or down. In, Ga and Zn count as bonded to O within 2.65, 2.35 and 2.5 Å, and to H within 2.45, 2.2 and 2.25, and H to O within 1.3. An initial-state shift can have the wrong sign beside a defect: in our first 450 or so defects, r²SCAN's hole added 0.4 to 1.0 eV at a hydroxyl, and took 0.3 to 1.0 eV from a metal with trapped electrons, 0.2 ± 0.1 from a hydride's metal and 0.1 ± 0.2 from an O beside a vacancy. Beside a charged defect that was alone, with no free carriers, the shifts would be roughly 0.2 eV higher for each positive charge and lower for each negative one, which can be 100% of them, and that isn't added. The few drawn atoms leave the zero of the shifts with a hole unsure by about 0.04 eV, or 8% of a shift of 0.5 eV. In five defects' cells, a cutoff of 600 eV or four k-points moved r²SCAN's shifts by at most 0.01 eV, or 2% of their mean size. Between gases, such shifts were within about 5% of those of PySCF with all electrons, though each metal had only two or three gases. No larger cell was tried, and no second code has repeated a film. Against hydroxyls' measured O 1s shifts in eight crystalline hydroxides and oxyhydroxides, r²SCAN's were 14% (0.16 eV) off on average, mostly too small, which passes our bar of 25%. LAK's and HSE06's were 12% off. In amorphous InGaZnO₄, ZnGa₂O₄ and ZnAl₂O₄, seven separations of O 1s from a metal's line, less the same in that metal's own oxide, were 92% (0.23 eV) off in r²SCAN, which misses that bar, though the sources themselves scatter by 0.1 to 0.3 eV. The shifts of metal–metal bonds in GaSe and InSe had the right sign and were 33% too small, but are too few for a test. No shift at a vacancy or a hydride was checked. Sites with no such form, which can be most of them, give no value. Two sites that lead to one form count once, and a quantity is over those that have it in all its methods. The methods share their atoms, so they can agree on a difference that is only the sample's scatter."], "members": [{"member": "In:Ga:Zn = 3:1:0, cooled at 10 K/ps", "note": "Over 8 values, with a standard error of about 0.05. In 7, the form is shallow in r²SCAN, and may ionise in a larger cell. In 3, the form leaves a lasting rearrangement of the film. In 8, the form is of a sort that in HSE06 is almost never as stable as charge +1, except in Ga-rich films with no In. In 2, the form lies over another that a wider search found at its site. In 1, the form relaxes to another structure in HSE06.", "r²SCAN": -0.05, "LAK": -0.05, "HSE06": -0.07}, {"member": "In:Ga:Zn = 2:1:0, cooled at 10 K/ps", "note": "Over 15 values, with a standard error of about 0.08. In 9, the form lies over another that a wider search found at its site. In 15, the form is of a sort that in HSE06 is almost never as stable as charge +1, except in Ga-rich films with no In. In 10, the form is shallow in r²SCAN, and may ionise in a larger cell. In 2, the form relaxes to another structure in HSE06. In 4, the form leaves a lasting rearrangement of the film.", "r²SCAN": -0.22, "LAK": -0.23, "HSE06": -0.24}, {"member": "In:Ga:Zn = 1:1:0, cooled at 10 K/ps", "note": "Over 18 values, with a standard error of about 0.08. In 18, the form is of a sort that in HSE06 is almost never as stable as charge +1, except in Ga-rich films with no In. In 6, the form leaves a lasting rearrangement of the film. In 12, the form lies over another that a wider search found at its site. In 6, the form is shallow in r²SCAN, and may ionise in a larger cell. In 1, the form relaxes to another structure in HSE06.", "r²SCAN": -0.12, "LAK": -0.13, "HSE06": -0.14}, {"member": "In:Ga:Zn = 1:2:0, cooled at 10 K/ps", "note": "Over 21 values, with a standard error of about 0.05. In 21, the form is of a sort that in HSE06 is almost never as stable as charge +1, except in Ga-rich films with no In. In 1, the form relaxes to another structure in HSE06. In 8, the form lies over another that a wider search found at its site. In 4, the form is shallow in r²SCAN, and may ionise in a larger cell. In 4, the form leaves a lasting rearrangement of the film.", "r²SCAN": -0.14, "LAK": -0.14, "HSE06": -0.16}, {"member": "In:Ga:Zn = 1:5:0, cooled at 10 K/ps", "note": "Over 22 values, with a standard error of about 0.08. In 11, the form lies over another that a wider search found at its site. In 22, the form is of a sort that in HSE06 is almost never as stable as charge +1, except in Ga-rich films with no In. In 3, the form leaves a lasting rearrangement of the film. In 2, the form is shallow in r²SCAN, and may ionise in a larger cell.", "r²SCAN": -0.23, "LAK": -0.23, "HSE06": -0.25}, {"member": "In:Ga:Zn = 0:1:0, cooled at 10 K/ps", "note": "Over 24 values, with a standard error of about 0.06. In 24, the form is of a sort that in HSE06 is almost never as stable as charge +1, except in Ga-rich films with no In. In 3, the form leaves a lasting rearrangement of the film. In 6, the form lies over another that a wider search found at its site. In 1, the form relaxes to another structure in HSE06.", "r²SCAN": -0.27, "LAK": -0.27, "HSE06": -0.3}], "agreement": {"margin": 0.11, "all methods": {"on_each_member's_sign": {"agree": 5, "disagree": 0, "too_close_to_tell": 1}, "on_each_pair's_order": {"agree": 5, "disagree": 0, "too_close_to_tell": 10}}, "LAK against r²SCAN": {"on_each_member's_sign": {"agree": 5, "disagree": 0, "too_close_to_tell": 1}, "on_each_pair's_order": {"agree": 5, "disagree": 0, "too_close_to_tell": 10}, "mean_difference": -0.00333, "mean_absolute_difference_as_percent_of_the_mean_size": 1.9, "mean_absolute_difference_in_changes_between_members_as_percent_of_their_mean_size": null}, "HSE06 against r²SCAN": {"on_each_member's_sign": {"agree": 5, "disagree": 0, "too_close_to_tell": 1}, "on_each_pair's_order": {"agree": 5, "disagree": 0, "too_close_to_tell": 10}, "mean_difference": -0.0217, "mean_absolute_difference_as_percent_of_the_mean_size": 12.6, "mean_absolute_difference_in_changes_between_members_as_percent_of_their_mean_size": null}}}]}